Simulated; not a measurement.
{"formula": "Y4Bi3Se", "space_group": "Cmmm", "property": "orbital make-up of the electronic states", "method": {"name": "r²SCAN+rVV10, with Löwdin's projections of the states", "program": "our DFT code", "known_error": "In our tests on 61 crystals, our DFT code and VASP agreed within 0.05 eV on a centre and 1 point on a share nine times in ten, but another choice of orbitals often changes a share by 10 to 60% of itself, and typically moves a centre by 0.1 eV, or by 0.3 for an early metal's d and 0.7 for a metal's p."}, "notes": ["Our DFT code projects the states on free atoms' orbitals, made orthogonal by Löwdin's method, and our own script averages over energy, so counts and shares are approximate.", "A shell's centre is the mean energy of the middle 80% of its filled states, over all its element's atoms, and its marks are the means around their 10% and 90% points. Its count includes its share of the bonds, so a formally empty shell has one too.", "Energies are from the Fermi level, and states are counted down to −17 eV. A shell may have gaps between its marks, so its centre is a mean and needn't be a level. Weight in a distant band can pull a mark far out, and the centre too.", "Densities of states are of both spins, and are converged to about 5%, except beside narrow peaks and in dips. Those at the Fermi level are averaged over about 0.1 eV, so beside a steep edge they take in its tail.", "The rest of the states lies in shells that aren't named, such as most elements' outer s, or in no orbital, as between the atoms. Most metals' empty p shells aren't projected on, so their neighbours' counts and shares take in part of that weight.", "The d shell of Y is wide enough to take in part of the neighbours' states, so its weight in the filled states and at the Fermi level can be too high.", "These states are calculated without spin–orbit coupling, which would split Bi 6p and Se 4p."], "values": {"filled_shells": {"Y 4d": {"electrons_per_atom": 2.0, "centre_eV": null, "lower_mark_eV": null, "upper_mark_eV": -0.9}, "Bi 6s": {"electrons_per_atom": 1.6, "centre_eV": -11.4, "lower_mark_eV": -11.8, "upper_mark_eV": -10.9}, "Bi 6p": {"electrons_per_atom": 3.9, "centre_eV": -2.85, "lower_mark_eV": -4.3, "upper_mark_eV": -1.7}, "Se 4p": {"electrons_per_atom": 4.7, "centre_eV": -4.81, "lower_mark_eV": -5.4, "upper_mark_eV": -3.3}}, "states_at_the_fermi_level_per_eV_per_atom": 0.26, "mean_states_per_eV_per_atom_in_ranges_from_the_fermi_level": {"−1.5 to 0 eV": 0.16, "−0.3 to 0 eV": 0.22, "0 to 0.3 eV": 0.37, "0 to 1.5 eV": 0.59}, "shares_at_the_fermi_level_percent": {"Y 4d": 81, "Bi 6p": 11, "Se 4p": 2, "the rest": 5}, "states_at_the_fermi_level_per_eV_per_atom_of_its_element": {"Y 4d": 0.43, "Bi 6s": 0.002, "Bi 6p": 0.076, "Se 4p": 0.046}}, "structure": {"cell": {"a": 8.715, "b": 12.333, "c": 4.363}, "sites": [["Y", "4g", 0.2426, 0, 0], ["Y", "4j", 0, 0.2456, 0.5], ["Bi", "2c", 0.5, 0, 0.5], ["Bi", "4e", 0.25, 0.25, 0], ["Se", "2d", 0, 0, 0.5]], "relaxed_in": "r²SCAN+rVV10", "starting_structure": "a calculated one from the Alexandria database"}, "ground_state": {"method": "r²SCAN+rVV10", "program": "our DFT code", "energy_above_hull_meV_per_atom": 19, "magnetic_order": "none"}, "notes_on_the_results": {"notes": ["Part of Y 4d lies far down, among the s bands, which pull its lower mark down to −8.7 eV, and can pull its centre too, which comes out at −3.10 eV, so neither is given as a value.", "Within 1.5 eV of the Fermi level the density of states, per eV and atom and averaged over about 0.1 eV, is highest (1.08) at the upper end of that range. Within 1.5 eV of the Fermi level it is lowest (0.080) at −0.80 eV."]}, "run_times": {"this_property": ["Our DFT code, r²SCAN+rVV10 single point with density of states (8 atoms, 200 k-points, 1,215-point k-mesh for the density of states): 23 s on 16 vCPUs (AMD EPYC)."]}}